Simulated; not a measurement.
{"series": "A free film of monoclinic (P2₁/c) ZrO2 with (011) faces, 8 layers of cations thick, at its crystal's own lattice, with n × (O replaced by 2 F) on each face of the cell", "what_changes": "the number n", "about": "These values are gathered from the members' own records, and the series may have further members that aren't given here. A pair of members is compared in the methods that have both. The methods disagree on it if two put it in opposite orders, each by more than any stated margin, and it's otherwise too close to tell if one is within that margin. Signs are counted likewise. A percentage is null where the mean size is within the margin. Agreement between methods doesn't show that they're right.", "quantities": [{"quantity": "the mean surface energy of its two faces, against free HF and H2O at 0 K, in J/m²", "methods_and_checks": ["Single points, in VASP unless another code is named, on r²SCAN+rVV10 structures that the learned potential PET-MAD searched, at 0 K with static nuclei. One-shot HSE06 is HSE06's energy and levels on r²SCAN+rVV10's orbitals, without self-consistency. It hasn't been checked against measurements. A search with twice the effort, from another seed, found a lower form, by over 0.02 J/m², in 3 of 34 films with an ending or moved ions that keep their phase. The largest gain was 0.09 J/m², or 8% of their mean surface energy. The records give the forms so found, but a film with no such start may have missed as much."], "members": [{"member": "n = 1", "r²SCAN+rVV10": 0.414, "r²SCAN": 0.212, "PBEsol": 0.219, "LDA": 0.331, "one-shot HSE06": 0.146}, {"member": "n = 2", "r²SCAN+rVV10": -0.377, "r²SCAN": -0.557, "PBEsol": -0.455, "LDA": -0.43, "one-shot HSE06": -0.539}, {"member": "n = 3", "note": "It lies on another cut of the crystal than the one that breaks the fewest bonds, on which it ended higher or left its phase. Its cut leaves part of a rumpled layer on each face, so each of its layers here joins parts of two. Like films may lie on either cut, and a difference between them can be mainly due to that. The bare film that its change counts from lies on another cut of the crystal, so that change includes rearranging the film from one cut to the other. Its cut leaves two unlike faces.", "r²SCAN+rVV10": -1.092, "r²SCAN": -1.241, "PBEsol": -1.031, "LDA": -1.129, "one-shot HSE06": -1.111}], "agreement": {"margin": 0.02, "all methods": {"on_each_member's_sign": {"agree": 3, "disagree": 0}, "on_each_pair's_order": {"agree": 3, "disagree": 0}}, "r²SCAN against r²SCAN+rVV10": {"on_each_member's_sign": {"agree": 3, "disagree": 0}, "on_each_pair's_order": {"agree": 3, "disagree": 0}, "mean_difference": -0.177, "mean_absolute_difference_as_percent_of_the_mean_size": 28.2, "mean_absolute_difference_in_changes_between_members_as_percent_of_their_mean_size": 3.5}, "PBEsol against r²SCAN+rVV10": {"on_each_member's_sign": {"agree": 3, "disagree": 0}, "on_each_pair's_order": {"agree": 3, "disagree": 0}, "mean_difference": -0.0707, "mean_absolute_difference_as_percent_of_the_mean_size": 17.7, "mean_absolute_difference_in_changes_between_members_as_percent_of_their_mean_size": 17.0}, "LDA against r²SCAN+rVV10": {"on_each_member's_sign": {"agree": 3, "disagree": 0}, "on_each_pair's_order": {"agree": 3, "disagree": 0}, "mean_difference": -0.0577, "mean_absolute_difference_as_percent_of_the_mean_size": 9.2, "mean_absolute_difference_in_changes_between_members_as_percent_of_their_mean_size": 3.1}, "one-shot HSE06 against r²SCAN+rVV10": {"on_each_member's_sign": {"agree": 3, "disagree": 0}, "on_each_pair's_order": {"agree": 3, "disagree": 0}, "mean_difference": -0.15, "mean_absolute_difference_as_percent_of_the_mean_size": 23.8, "mean_absolute_difference_in_changes_between_members_as_percent_of_their_mean_size": 16.5}}}, {"quantity": "the film's energy over the compound's usual crystal, against free HF and H2O at 0 K, in meV per cation", "methods_and_checks": ["Single points, in VASP unless another code is named, on r²SCAN+rVV10 structures that the learned potential PET-MAD searched, at 0 K with static nuclei. One-shot HSE06 is HSE06's energy and levels on r²SCAN+rVV10's orbitals, without self-consistency. It hasn't been checked against measurements. A search with twice the effort, from another seed, found a lower form, by over 0.02 J/m², in 3 of 34 films with an ending or moved ions that keep their phase. The largest gain was 0.09 J/m², or 8% of their mean surface energy. The records give the forms so found, but a film with no such start may have missed as much."], "members": [{"member": "n = 1", "r²SCAN+rVV10": 122.5, "r²SCAN": 62.9, "PBEsol": 64.9, "LDA": 97.9, "one-shot HSE06": 43.1}, {"member": "n = 2", "r²SCAN+rVV10": -111.6, "r²SCAN": -164.9, "PBEsol": -134.6, "LDA": -127.4, "one-shot HSE06": -159.6}, {"member": "n = 3", "note": "It lies on another cut of the crystal than the one that breaks the fewest bonds, on which it ended higher or left its phase. Its cut leaves part of a rumpled layer on each face, so each of its layers here joins parts of two. Like films may lie on either cut, and a difference between them can be mainly due to that. The bare film that its change counts from lies on another cut of the crystal, so that change includes rearranging the film from one cut to the other. Its cut leaves two unlike faces.", "r²SCAN+rVV10": -323.1, "r²SCAN": -367.4, "PBEsol": -305.2, "LDA": -334.2, "one-shot HSE06": -328.9}], "agreement": {"margin": 3.0, "all methods": {"on_each_member's_sign": {"agree": 3, "disagree": 0}, "on_each_pair's_order": {"agree": 3, "disagree": 0}}, "r²SCAN against r²SCAN+rVV10": {"on_each_member's_sign": {"agree": 3, "disagree": 0}, "on_each_pair's_order": {"agree": 3, "disagree": 0}, "mean_difference": -52.4, "mean_absolute_difference_as_percent_of_the_mean_size": 28.2, "mean_absolute_difference_in_changes_between_members_as_percent_of_their_mean_size": 3.4}, "PBEsol against r²SCAN+rVV10": {"on_each_member's_sign": {"agree": 3, "disagree": 0}, "on_each_pair's_order": {"agree": 3, "disagree": 0}, "mean_difference": -20.9, "mean_absolute_difference_as_percent_of_the_mean_size": 17.7, "mean_absolute_difference_in_changes_between_members_as_percent_of_their_mean_size": 16.9}, "LDA against r²SCAN+rVV10": {"on_each_member's_sign": {"agree": 3, "disagree": 0}, "on_each_pair's_order": {"agree": 3, "disagree": 0}, "mean_difference": -17.2, "mean_absolute_difference_as_percent_of_the_mean_size": 9.2, "mean_absolute_difference_in_changes_between_members_as_percent_of_their_mean_size": 3.0}, "one-shot HSE06 against r²SCAN+rVV10": {"on_each_member's_sign": {"agree": 3, "disagree": 0}, "on_each_pair's_order": {"agree": 3, "disagree": 0}, "mean_difference": -44.4, "mean_absolute_difference_as_percent_of_the_mean_size": 23.9, "mean_absolute_difference_in_changes_between_members_as_percent_of_their_mean_size": 16.5}}}, {"quantity": "the film's gap, in eV", "methods_and_checks": ["Single points, in VASP unless another code is named, on r²SCAN+rVV10 structures that the learned potential PET-MAD searched, at 0 K with static nuclei. One-shot HSE06 is HSE06's energy and levels on r²SCAN+rVV10's orbitals, without self-consistency. The crystals' ionisation energies in HSE06, one-shot or self-consistent, against 9 from photoemission on oxides and GaN: 7% off on average (our mark is 10%), and 3 are too large in size; the changes between them are 71% off (mark 50%), and 24 of 27 go the right way. This missed our marks. A search with twice the effort, from another seed, found a lower form, by over 0.02 J/m², in 3 of 34 films with an ending or moved ions that keep their phase. The largest gain was 0.09 J/m², or 8% of their mean surface energy. The records give the forms so found, but a film with no such start may have missed as much. One-shot gaps are wider than self-consistent ones by 10% in TiO2, 32% in CeO2, and within 5% of them in our other compounds that had both."], "members": [{"member": "n = 1", "r²SCAN+rVV10": 4.25, "one-shot HSE06": 5.44}, {"member": "n = 2", "r²SCAN+rVV10": 4.31, "one-shot HSE06": 5.49}, {"member": "n = 3", "note": "It lies on another cut of the crystal than the one that breaks the fewest bonds, on which it ended higher or left its phase. Its cut leaves part of a rumpled layer on each face, so each of its layers here joins parts of two. Like films may lie on either cut, and a difference between them can be mainly due to that. The bare film that its change counts from lies on another cut of the crystal, so that change includes rearranging the film from one cut to the other. Its cut leaves two unlike faces.", "r²SCAN+rVV10": 4.33, "one-shot HSE06": 5.51}], "agreement": {"margin": 0.05, "one-shot HSE06 against r²SCAN+rVV10": {"on_each_member's_sign": {"agree": 3, "disagree": 0}, "on_each_pair's_order": {"agree": 1, "disagree": 0, "too_close_to_tell": 2}, "mean_difference": 1.18, "mean_absolute_difference_as_percent_of_the_mean_size": 27.5, "mean_absolute_difference_in_changes_between_members_as_percent_of_their_mean_size": 12.5}}}, {"quantity": "the crystal's ionisation energy through the film's faces, as their mean, in eV", "methods_and_checks": ["Single points, in VASP unless another code is named, on r²SCAN+rVV10 structures that the learned potential PET-MAD searched, at 0 K with static nuclei. One-shot HSE06 is HSE06's energy and levels on r²SCAN+rVV10's orbitals, without self-consistency. The crystals' ionisation energies in HSE06, one-shot or self-consistent, against 9 from photoemission on oxides and GaN: 7% off on average (our mark is 10%), and 3 are too large in size; the changes between them are 71% off (mark 50%), and 24 of 27 go the right way. This missed our marks. A search with twice the effort, from another seed, found a lower form, by over 0.02 J/m², in 3 of 34 films with an ending or moved ions that keep their phase. The largest gain was 0.09 J/m², or 8% of their mean surface energy. The records give the forms so found, but a film with no such start may have missed as much. One-shot gaps are wider than self-consistent ones by 10% in TiO2, 32% in CeO2, and within 5% of them in our other compounds that had both."], "members": [{"member": "n = 1", "r²SCAN+rVV10": 8.22, "one-shot HSE06": 8.94}, {"member": "n = 2", "r²SCAN+rVV10": 9.57, "one-shot HSE06": 10.3}, {"member": "n = 3", "note": "It lies on another cut of the crystal than the one that breaks the fewest bonds, on which it ended higher or left its phase. Its cut leaves part of a rumpled layer on each face, so each of its layers here joins parts of two. Like films may lie on either cut, and a difference between them can be mainly due to that. The bare film that its change counts from lies on another cut of the crystal, so that change includes rearranging the film from one cut to the other. Its cut leaves two unlike faces.", "r²SCAN+rVV10": 9.0, "one-shot HSE06": 9.73}], "agreement": {"margin": 0.05, "one-shot HSE06 against r²SCAN+rVV10": {"on_each_member's_sign": {"agree": 3, "disagree": 0}, "on_each_pair's_order": {"agree": 3, "disagree": 0}, "mean_difference": 0.727, "mean_absolute_difference_as_percent_of_the_mean_size": 8.1, "mean_absolute_difference_in_changes_between_members_as_percent_of_their_mean_size": 0.7}}}, {"quantity": "the energy of the change from the bare film, against free HF and H2O at 0 K, in eV for each (O replaced by 2 F)", "methods_and_checks": ["Single points, in VASP unless another code is named, on r²SCAN+rVV10 structures that the learned potential PET-MAD searched, at 0 K with static nuclei. One-shot HSE06 is HSE06's energy and levels on r²SCAN+rVV10's orbitals, without self-consistency. It hasn't been checked against measurements. A search with twice the effort, from another seed, found a lower form, by over 0.02 J/m², in 3 of 34 films with an ending or moved ions that keep their phase. The largest gain was 0.09 J/m², or 8% of their mean surface energy. The records give the forms so found, but a film with no such start may have missed as much."], "members": [{"member": "n = 1", "r²SCAN+rVV10": -3.285, "r²SCAN": -3.259, "PBEsol": -3.009, "LDA": -3.216, "one-shot HSE06": -3.173}, {"member": "n = 2", "r²SCAN+rVV10": -2.579, "r²SCAN": -2.541, "PBEsol": -2.302, "LDA": -2.509, "one-shot HSE06": -2.398}, {"member": "n = 3", "note": "It lies on another cut of the crystal than the one that breaks the fewest bonds, on which it ended higher or left its phase. Its cut leaves part of a rumpled layer on each face, so each of its layers here joins parts of two. Like films may lie on either cut, and a difference between them can be mainly due to that. The bare film that its change counts from lies on another cut of the crystal, so that change includes rearranging the film from one cut to the other. Its cut leaves two unlike faces.", "r²SCAN+rVV10": -2.283, "r²SCAN": -2.234, "PBEsol": -1.99, "LDA": -2.224, "one-shot HSE06": -2.05}], "agreement": {"margin": 0.03, "all methods": {"on_each_member's_sign": {"agree": 3, "disagree": 0}, "on_each_pair's_order": {"agree": 3, "disagree": 0}}, "r²SCAN against r²SCAN+rVV10": {"on_each_member's_sign": {"agree": 3, "disagree": 0}, "on_each_pair's_order": {"agree": 3, "disagree": 0}, "mean_difference": 0.0377, "mean_absolute_difference_as_percent_of_the_mean_size": 1.4, "mean_absolute_difference_in_changes_between_members_as_percent_of_their_mean_size": 2.3}, "PBEsol against r²SCAN+rVV10": {"on_each_member's_sign": {"agree": 3, "disagree": 0}, "on_each_pair's_order": {"agree": 3, "disagree": 0}, "mean_difference": 0.282, "mean_absolute_difference_as_percent_of_the_mean_size": 10.4, "mean_absolute_difference_in_changes_between_members_as_percent_of_their_mean_size": 1.7}, "LDA against r²SCAN+rVV10": {"on_each_member's_sign": {"agree": 3, "disagree": 0}, "on_each_pair's_order": {"agree": 3, "disagree": 0}, "mean_difference": 0.066, "mean_absolute_difference_as_percent_of_the_mean_size": 2.4, "mean_absolute_difference_in_changes_between_members_as_percent_of_their_mean_size": 1.1}, "one-shot HSE06 against r²SCAN+rVV10": {"on_each_member's_sign": {"agree": 3, "disagree": 0}, "on_each_pair's_order": {"agree": 3, "disagree": 0}, "mean_difference": 0.175, "mean_absolute_difference_as_percent_of_the_mean_size": 6.5, "mean_absolute_difference_in_changes_between_members_as_percent_of_their_mean_size": 12.1}}}, {"quantity": "the mean surface stress, in N/m", "methods_and_checks": ["Single points, in VASP unless another code is named, on r²SCAN+rVV10 structures that the learned potential PET-MAD searched, at 0 K with static nuclei. One-shot HSE06 is HSE06's energy and levels on r²SCAN+rVV10's orbitals, without self-consistency. It hasn't been checked against measurements. A search with twice the effort, from another seed, found a lower form, by over 0.02 J/m², in 3 of 34 films with an ending or moved ions that keep their phase. The largest gain was 0.09 J/m², or 8% of their mean surface energy. The records give the forms so found, but a film with no such start may have missed as much."], "members": [{"member": "n = 1", "r²SCAN+rVV10": 0.12}, {"member": "n = 2", "r²SCAN+rVV10": -0.43}, {"member": "n = 3", "note": "It lies on another cut of the crystal than the one that breaks the fewest bonds, on which it ended higher or left its phase. Its cut leaves part of a rumpled layer on each face, so each of its layers here joins parts of two. Like films may lie on either cut, and a difference between them can be mainly due to that. The bare film that its change counts from lies on another cut of the crystal, so that change includes rearranging the film from one cut to the other. Its cut leaves two unlike faces.", "r²SCAN+rVV10": 0.89}]}]}